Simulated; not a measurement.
{"formula": "Y", "space_group": "P6_3/mmc", "property": "sound speeds, the Debye temperature, and rough estimates of the thermal conductivity", "method": {"name": "Christoffel's equation for sound, starting from the crystal as relaxed in BEEF-vdW", "program": "VASP 6.6.1", "run_in": "BEEF-vdW", "by_quantity": ["Debye temperature, longitudinal speed of sound, transverse speed of sound: BEEF-vdW, from the elastic constants"], "in_general": "The elastic constants, from strained cells in the ground state's own method, give the speeds and the Debye temperature. Cahill's model gives the conductivity of a glass, and Slack's formula a rough one for the crystal, with no scattering calculated and the anharmonicity guessed from Poisson's ratio. In our test on 51 measured crystals, with r²SCAN's elastic constants, Slack's was typically off by a factor of 2.6, either way. The ground state's own program gives the stresses. Our own scripts fit the elastic constants to them, and apply the published formulas."}, "structure": {"cell": {"a": 3.655, "c": 5.672}, "sites": [["Y", "2c", "1/3", "2/3", 0.25]], "relaxed_in": "BEEF-vdW", "starting_structure": "a measured one from the Crystallography Open Database"}, "values": {"longitudinal_sound_speed_of_a_polycrystal_in_km/s": 4.07, "shear_sound_speed_of_a_polycrystal_in_km/s": 2.33, "Debye_mean_of_the_sound_speeds_in_km/s": 2.58, "highest_sound_speed_in_any_direction_in_km/s": 4.24, "lowest_sound_speed_in_any_direction_in_km/s": 2.16, "acoustic_impedance_of_a_polycrystal_in_MRayl": 18.3, "Debye_temperature_from_the_elastic_constants_in_K": 240, "least_lattice_thermal_conductivity_at_300_K_by_Cahill's_model_in_W/(m_K)": 0.45, "lattice_thermal_conductivity_at_300_K_by_Slack's_formula_in_W/(m_K)": null}, "notes_on_the_results": {"notes": ["Sound, from the elastic constants by VASP's BEEF-vdW: in a polycrystal 4.07 km/s lengthwise and 2.33 in shear, from a bulk modulus of 42.0 GPa, a shear modulus of 24.3 GPa and a density of 4.50 g/cm³. Its acoustic impedance is 18.3 MRayl.", "The three waves' speeds in km/s are 4.03, 2.39 and 2.16 along a; 4.24, 2.39 and 2.39 along c. Over all directions they range from 2.16 to 4.24.", "Debye temperature: 240 K, from a mean speed of 2.58 km/s, which is over the single crystal's directions and weights the slowest waves most.", "Cahill's model gives 0.45 W/(m K) at 300 K for the conductivity that its lattice would have as a glass, which is roughly the least that it could have.", "In BEEF-vdW it is a metal, whose electrons carry and scatter heat, so Slack's estimate is left out."]}, "run_times": {"this_calculation": ["The learned potential PET-OMat, finite-difference Hessian to precondition DFT's relaxation, 4 runs (2 atoms): 1 to 12 s each on 4 vCPUs (AMD EPYC), summing to 25 s.", "VASP, BEEF-vdW relaxation in a fixed cell for the elastic constants, 4 runs (2 atoms, 7,260 k-points): from 1.7 min (1 step) to 51 min (10 steps) on 16 vCPUs (AMD EPYC), summing to 88 min.", "Together these used 24 vCPU-hours."]}}